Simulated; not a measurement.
{"formula": "BaCuO2", "space_group": "P3_121", "property": "Bader charges", "method": {"name": "r²SCAN+U (U = 3 eV on Cu), with Bader's analysis of the density", "program": "our DFT code", "known_error": "In our tests on over 100 crystals, our DFT code's and VASP's mean charges of an element differed by 0.01 e in the median, and by about 0.3 e at most, in perchlorates, where our DFT code's match a calculation with all the electrons."}, "notes": ["A Bader charge is not an oxidation state: in a salt it's usually smaller, and in an alloy it also counts how the atoms share the space.", "Our own script averages the atoms' charges, and gives any maximum of the density on a bond between two like atoms of a non-metal or metalloid to those atoms.", "The remaining notes are on the crystal's structure and ground state.", "A non-collinear magnetic order, of which none was calculated, may be lower.", "In our tests on ten oxides and oxychlorides of divalent Cu, the gap in r²SCAN with a U missed measured ones by 0.4 eV on average, and was from 1.0 too narrow to 0.4 too wide.", "r²SCAN+U can choose the wrong magnetic order, or give one to a crystal that really has none."], "caution": "The crystal's structure or ground state is in some doubt; see the notes after the results.", "values": {"mean_charges_e": {"Ba": 1.54, "Cu": 1.03, "O": -1.29}, "mean_basin_volumes_Å3": {"Ba": 24.6, "Cu": 12.4, "O": 14.5}}, "structure": {"cell": {"a": 5.759, "c": 6.892}, "sites": [["Ba", "3a", 0.3488, 0, "1/3"], ["Cu", "3b", 0.3953, 0, "5/6"], ["O", "6c", 0.1397, 0.6904, 0.9604]], "relaxed_in": "r²SCAN+U (U = 3 eV on Cu)", "starting_structure": "a calculated one from the Alexandria database"}, "ground_state": {"method": "r²SCAN+U", "program": "our DFT code", "energy_above_hull_meV_per_atom": 86, "magnetic_order": "ferromagnetic", "kind_of_order_is_decided_in_this_method": false}, "notes_on_the_results": {"notes": ["The remaining notes are on the crystal's structure and ground state.", "The crystal lies 86 meV per atom above another structure of this formula, one from the Materials Project in space group Cmcm.", "The magnetic order is undecided, since the lowest states are too close to rank with confidence.", "The gap depends on the order: in r²SCAN+U and on the same k-points, another state, with opposed spins and no net moment, has a gap that is 0.35 eV wider."]}, "run_times": {"this_property": ["Our DFT code, r²SCAN+U single point with Bader charges (12 atoms, 384 k-points, spin-polarised): 36 s on 16 vCPUs (AMD EPYC)."]}}